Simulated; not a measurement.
{"formula": "LaHfSb", "space_group": "I4/mmm", "property": "Bader charges", "method": {"name": "r²SCAN+rVV10, with Bader's analysis of the density", "program": "our DFT code", "known_error": "In our tests on over 100 crystals, our DFT code's and VASP's mean charges of an element differed by 0.01 e in the median, and by about 0.3 e at most, in perchlorates, where our DFT code's match a calculation with all the electrons."}, "notes": ["A Bader charge is not an oxidation state: in a salt it's usually smaller, and in an alloy it also counts how the atoms share the space.", "Our own script averages the atoms' charges, and gives any maximum of the density on a bond between two like atoms of a non-metal or metalloid to those atoms.", "Electrons between the atoms, as in an electride, count as an atom's unless the density has a maximum there.", "The values leave out spin–orbit coupling.", "The remaining notes are on the crystal's structure and ground state.", "r²SCAN+rVV10 can give a metal moments that are too large, or that the real one lacks, and can choose the wrong order."], "caution": "The crystal's structure or ground state is in some doubt; see the notes after the results.", "structure": {"cell": {"a": 4.344, "c": 17.514}, "sites": [["La", "4e", 0, 0, 0.178], ["Hf", "4c", 0, 0.5, 0], ["Sb", "4e", 0, 0, 0.3806]], "relaxed_in": "r²SCAN+rVV10", "starting_structure": "a calculated one from the Alexandria database"}, "values": {"mean_charges_e": {"La": 1.15, "Hf": 0.62, "Sb": -1.77}, "mean_basin_volumes_Å3": {"La": 26.8, "Hf": 20.8, "Sb": 35.0}}, "ground_state": {"method": "r²SCAN+rVV10", "program": "our DFT code", "energy_above_hull_meV_per_atom": 171, "magnetic_order": "antiferromagnetic", "kind_of_order_is_decided_in_this_method": false}, "notes_on_the_results": {"notes": ["The remaining notes are on the crystal's structure and ground state.", "The magnetic order is undecided, since the lowest states are too close to rank with confidence."]}, "run_times": {"this_property": ["Our DFT code, r²SCAN+rVV10 single point with Bader charges (12 atoms, 256 k-points, spin-polarised): 45 s on 16 vCPUs (Intel Xeon)."]}}